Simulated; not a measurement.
{"formula": "(HCl)2(Cl2)", "space_group": "Cm", "property": "effective masses", "method": {"name": "r²SCAN+rVV10 without spin–orbit coupling or phonons, as the bare bands' conductivity masses, averaged over each edge's carriers at 300 K", "program": "The DFT code and BoltzTraP2 26.3.1"}, "notes": ["A carrier's mass is the harmonic mean over directions.", "The distance to the next band is the least at one k-point, among the states within 0.1 eV of the edge.", "A density-of-states mass gives the effective density of states at 300 K, and can lie under the conductivity mass where a band isn't parabolic.", "Values are capped at 50 mₑ. A heavier mass is only rough, and the interpolation's noise can make it far too light.", "Coordinates of k are in the reciprocal axes of the conventional cell.", "The remaining notes are on the crystal's structure and ground state.", "In a crystal of molecules, the gap in r²SCAN+rVV10 was typically 35 to 45% narrower than by G₀W₀ in our tests."], "structure": {"cell": {"a": 6.437, "b": 3.859, "c": 10.673, "beta": 103}, "sites": [["H", "2a", 0, 0, 0], ["H", "2a", 0.1276, 0, 0.5788], ["Cl", "2a", 0.1354, 0, 0.9275], ["Cl", "2a", 0.3242, 0, 0.6402], ["Cl", "2a", 0.4338, 0, 0.1847], ["Cl", "2a", 0.6242, 0, 0.3621]], "relaxed_in": "r²SCAN+rVV10", "starting_structure": "a calculated one from the Alexandria database"}, "values": {"electron_mass_mₑ": 6.4, "electron_masses_by_direction_mₑ": {"at 22° from the normal to the bc plane": 5.2, "along b": 6.1, "at 5° from [10−1]": 8.9}, "electron_density_of_states_mass_mₑ": 4.7, "effective_density_of_conduction_states_at_300_K_per_cm3": 2.5e+20, "conduction_bottom_at": "zone-boundary point k = (1, 0, −0.5)", "distance_to_the_next_conduction_band_eV": 3.22, "hole_mass_mₑ": 3.7, "hole_masses_by_direction_mₑ": {"along b": 1.3, "at 2° from a": 30, "at 2° from the normal to the ab plane": "over 50"}, "hole_density_of_states_mass_mₑ": 8.4, "effective_density_of_valence_states_at_300_K_per_cm3": 6.1e+20, "valence_top_at": "Γ", "distance_to_the_next_valence_band_eV": 0.18}, "ground_state": {"method": "r²SCAN+rVV10", "program": "dft", "energy_above_hull_meV_per_atom": 29, "magnetic_order": "none"}, "notes_on_the_results": {"notes": ["Holes, whose edge lies at Γ: 1.29 mₑ along b, 29.8 at 2° from a and 310 at 2° from the normal to the ab plane, with a harmonic mean of 3.70. Their density-of-states mass, with all bands and valleys, is 8.36 mₑ. At the edge's own wavevector, the next band lies 0.32 eV lower. Among the states within 0.1 eV of the edge, that vertical distance falls to about 0.18 eV."], "on_the_method": {"known_error": "We have no test on crystals of molecules or on bands as narrow as its electrons' and holes', whose masses depend strongly on the functional, and whose real carriers often hop as small polarons."}}, "run_times": {"this_property": ["r²SCAN+rVV10 single point with band energies, 2 runs (6 atoms, 72 k-points): 3 s (bands at 1 k-point) and 6 s (bands at 112 k-points) on 4 vCPUs (AMD EPYC).", "r²SCAN+rVV10 single point with band energies, 4 runs (6 atoms, 72 k-points): from 6 s (bands at 290 k-points) to 12 s (bands at 320 k-points) on 16 vCPUs (Intel Xeon), summing to 39 s.", "BoltzTraP2, band interpolation and Boltzmann transport (6 atoms, 3 bands, 614 irreducible k-points): 9 s on 4 vCPUs (AMD EPYC).", "Together these used 12 vCPU-minutes."]}}